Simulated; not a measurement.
{"formula": "Ca5Zn4Ga", "space_group": "P4/mmm", "property": "electric field gradients and quadrupole couplings", "method": {"name": "r²SCAN", "program": "dft", "known_error": "In our tests on 74 crystals, 83 quadrupole couplings of various elements lay typically 10% from the measured ones, and within 25% four times in five, though small ones can be far off."}, "notes": ["The gradients are for atoms at rest. Vzz is the tensor's principal value of largest size. A coupling is the size of eQVzz/h, for the isotope's tabulated quadrupole moment Q (Stone, IAEA, INDC(NDS)-0833, 2021). A site's number counts its element's sites in the structure's order."], "caution": "Some of these results are doubtful; see the notes after them.", "values": {"sites": {"Ca1": {"Vzz_1e21_V_per_m2": null}, "Ca2": {"Vzz_1e21_V_per_m2": -0.31, "asymmetry": 0.0, "isotope": "43Ca", "quadrupole_coupling_size_MHz": 0.308, "highest_NQR_line_MHz": 0.066}, "Ca3": {"Vzz_1e21_V_per_m2": 0.11, "asymmetry": 0.0, "isotope": "43Ca", "quadrupole_coupling_size_MHz": 0.113, "highest_NQR_line_MHz": 0.024}, "Zn1": {"Vzz_1e21_V_per_m2": null}, "Zn2": {"Vzz_1e21_V_per_m2": 0.77, "asymmetry": 0.0, "isotope": "67Zn", "quadrupole_coupling_size_MHz": 2.28, "highest_NQR_line_MHz": 0.683}, "Ga": {"Vzz_1e21_V_per_m2": -2.24, "asymmetry": 0.0, "Vzz_axis": "along c", "isotope": "69Ga", "quadrupole_coupling_size_MHz": 9.24, "highest_NQR_line_MHz": 4.62}}}, "structure": {"cell": {"a": 3.655, "c": 18.264}, "sites": [["Ca", "1a", 0, 0, 0], ["Ca", "2g", 0, 0, 0.2004], ["Ca", "2g", 0, 0, 0.4011], ["Zn", "2h", 0.5, 0.5, 0.099], ["Zn", "2h", 0.5, 0.5, 0.3009], ["Ga", "1d", 0.5, 0.5, 0.5]], "relaxed_in": "r²SCAN", "starting_structure": "a calculated one, made by putting other elements into a structure from the Materials Project or the Crystallography Open Database and relaxing it with the learned potential PET-OMat"}, "ground_state": {"method": "r²SCAN", "program": "dft", "energy_above_hull_meV_per_atom": 41, "magnetic_order": "none"}, "notes_on_the_results": {"notes": ["In 10²¹ V/m², Vzz comes out as +0.02 (asymmetry 0.00) at Ca1 and +0.03 (asymmetry 0.00) at Zn1. That isn't given as a value, since it changes much with the k-points.", "At Ga, a coarser mesh of k-points changes the gradient by 7%.", "By Löwdin's projections, Ga's p orbital along the axis of Vzz holds 0.98 electrons, and the two across it 0.78 each on average. These counts move charge from anions to cations, so they compare only between sites with like neighbours, and to about 0.03 electron. In our tests such counts followed large changes of a gradient, but not always those of about 10%.", "At Ca2, Ca3 and Zn2, a coarser mesh of k-points may change the gradient by up to a quarter, or by 0.04 × 10²¹ V/m² where it is small."]}, "run_times": {"this_property": ["r²SCAN single point with electric field gradients, 2 runs (10 atoms): 10 s (864 k-points) and 15 s (1,536 k-points) on 16 vCPUs (AMD EPYC).", "r²SCAN single point (10 atoms, 392 k-points): 28 s on 4 vCPUs (AMD EPYC).", "Together these used 8.5 vCPU-minutes."]}}